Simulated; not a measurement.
{"formula": "La2N", "space_group": "R-3m", "property": "orbital make-up of the electronic states", "method": {"name": "r²SCAN+rVV10, with Löwdin's projections of the states", "program": "our DFT code", "known_error": "In our tests on 61 crystals, our DFT code and VASP agreed within 0.05 eV on a centre and 1 point on a share nine times in ten, but another choice of orbitals often changes a share by 10 to 60% of itself, and typically moves a centre by 0.1 eV, or by 0.3 for an early metal's d and 0.7 for a metal's p."}, "notes": ["Our DFT code projects the states on free atoms' orbitals, made orthogonal by Löwdin's method, and our own script averages over energy, so counts and shares are approximate.", "A shell's centre is the mean energy of the middle 80% of its filled states, over all its element's atoms, and its marks are the means around their 10% and 90% points. Its count includes its share of the bonds, so a formally empty shell has one too.", "What a shell has below the lowest energy that is counted, as in the 2s bands of N, O and F, is left out, so its count can be short.", "Energies are from the Fermi level, and states are counted down to −12 eV. A shell may have gaps between its marks, so its centre is a mean and needn't be a level. Weight in a distant band can pull a mark far out, and the centre too.", "Densities of states are of both spins, and are converged to about 5%, except beside narrow peaks and in dips. Those at the Fermi level are averaged over about 0.1 eV, so beside a steep edge they take in its tail.", "The rest of the states lies in shells that aren't named, such as most elements' outer s, or in no orbital, as between the atoms. Most metals' empty p shells aren't projected on, so their neighbours' counts and shares take in part of that weight.", "The d shell of La is wide enough to take in part of the neighbours' states, so its weight in the filled states and at the Fermi level can be too high.", "The f shell of La is empty in the free atom, so its count is mixed in from other states, and its weight in the filled states and at the Fermi level depends much on the projection.", "The remaining notes are on the crystal's structure and ground state.", "r²SCAN+rVV10 can give a metal moments that are too large, or that the real one lacks, and can choose the wrong order."], "caution": "The crystal's structure or ground state is in some doubt; see the notes after the results.", "structure": {"cell": {"a": 3.718, "c": 19.615}, "sites": [["La", "6c", 0, 0, 0.2614], ["N", "3a", 0, 0, 0]], "relaxed_in": "r²SCAN+rVV10", "starting_structure": "a calculated one from the Alexandria database"}, "values": {"filled_shells": {"La 5d": {"electrons_per_atom": 1.8, "centre_eV": -1.85, "lower_mark_eV": -3.7, "upper_mark_eV": -0.3}, "La 4f": {"electrons_per_atom": 0.2, "centre_eV": -2.05, "lower_mark_eV": -3.7, "upper_mark_eV": -0.3}, "N 2p": {"electrons_per_atom": 3.8, "centre_eV": -3.32, "lower_mark_eV": -3.8, "upper_mark_eV": -2.7}}, "states_at_the_fermi_level_per_eV_per_atom": 0.32, "mean_states_per_eV_per_atom_in_ranges_from_the_fermi_level": {"−1.5 to 0 eV": 0.65, "−0.3 to 0 eV": 0.45, "0 to 0.3 eV": 0.52, "0 to 1.5 eV": 0.97}, "shares_at_the_fermi_level_percent": {"La 5d": 71, "La 4f": 10, "N 2p": 5, "the rest": 15}, "states_at_the_fermi_level_per_eV_per_atom_of_its_element": {"La 5d": 0.34, "La 4f": 0.046, "N 2p": 0.043}}, "ground_state": {"method": "r²SCAN+rVV10", "program": "our DFT code", "energy_above_hull_meV_per_atom": null, "magnetic_order": "ferromagnetic"}, "notes_on_the_results": {"notes": ["Within 1.5 eV of the Fermi level the density of states, per eV and atom and averaged over about 0.1 eV, is highest (1.25) at +0.65 eV. Within 1.5 eV of the Fermi level it is lowest (0.15) at the lower end of that range.", "The remaining notes are on the crystal's structure and ground state.", "A distortion to a lower symmetry shifts atoms by up to 0.03 Å, which is averaged out in the structure that is given."]}, "run_times": {"this_property": ["Our DFT code, r²SCAN+rVV10 single point with density of states (3 atoms, 2,916 k-points, 24×24×24 k-mesh for the density of states, spin-polarised): 2.0 min on 16 vCPUs (Intel Xeon)."]}}